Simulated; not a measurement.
{"formula": "RbMnCl3·2H2O", "space_group": "P-1", "property": "magnetocrystalline anisotropy and orbital moments", "method": {"name": "r²SCAN with spin–orbit coupling, in the projected form, by second variation", "program": "dft", "known_error": "On insulators with first-row d³ or high-spin d⁵ ions in our tests, it missed the measured anisotropy by up to 0.35 meV per magnetic atom. On eight of those in the DFT code, second variation missed by up to 0.13 meV, which was half of that crystal's measured value, and gave the wrong sign for one with a tiny anisotropy. r²SCAN has no unique form for spins that can tilt. On 60 random magnets with small cells, in the DFT code but with older PAW data and coarser k-meshes, the spin–orbit part in its multicollinear form, which we trust less, differed from the projected form's by a median of 21%, and had the other sign for 6. In the projected form, second variation came within 10% of self-consistent runs for 56 of the 58 of those that had both."}, "notes": ["The anisotropy is for 0 K, and includes the dipolar energy. We haven't tested the orbital moments against measurements.", "An element's sites are numbered as they come in the structure.", "The remaining notes are on the crystal's structure and ground state.", "In our tests on five chlorides and bromides, the gap in r²SCAN with a U was up to 1.5 eV too narrow.", "r²SCAN+U can choose the wrong magnetic order, or give one to a crystal that really has none."], "caution": "Some of these results are doubtful; see the notes after them.", "structure": {"cell": {"a": 6.579, "b": 7.024, "c": 8.997, "alpha": 91.91, "beta": 108.27, "gamma": 113.06}, "sites": [["Rb", "2i", 0.24, 0.0642, 0.3291], ["Mn", "2i", 0.4989, 0.3309, 0.8308], ["O", "2i", 0.2487, 0.7523, 0.999], ["O", "2i", 0.2439, 0.4251, 0.6701], ["H", "2i", 0.0866, 0.7164, 0.9907], ["H", "2i", 0.1239, 0.4544, 0.694], ["H", "2i", 0.2491, 0.4735, 0.5704], ["H", "2i", 0.2687, 0.8158, 0.9065], ["Cl", "2i", 0.2601, 0.5801, 0.3465], ["Cl", "2i", 0.2545, 0.2816, 0.0085], ["Cl", "2i", 0.2728, 0.9533, 0.693]], "relaxed_in": "r²SCAN+U (U = 1.7 eV on Mn)", "starting_structure": "a measured one from the Crystallography Open Database"}, "values": {"anisotropy_constant_MJ_per_m3": 0.059, "anisotropy_energy_meV_per_magnetic_atom": 0.066, "easy_axis": "[1 −0.55 0.77]", "hard_axis": "[1 0.64 −0.20]", "direction_is_clear_of_the_known_error": false, "orbital_moments_μB": {"spins along [1 −0.55 0.77]": {"Mn": 0.005}, "spins along [0.35 1 0.74]": {"Mn": 0.003}}}, "ground_state": {"method": "r²SCAN+U", "program": "dft", "energy_above_hull_meV_per_atom": 0, "magnetic_order": "antiferromagnetic"}, "notes_on_the_results": {"notes": ["In the calculated order, spins are parallel out to 5.64 Å, and opposed in all of the Mn–Mn pairs at 5.75 Å and in all at 6.49 Å. The real crystal's pattern can be another.", "Spin–orbit coupling is added to the collinear state by second variation. In r²SCAN the spin moments within atomic spheres are Mn ±4.22, Cl2 ±0.05, Cl3 ±0.03 μB. This calculation leaves out the U, so its moments and gap differ from the ground state's. Without spin–orbit coupling, and on a rough k-mesh, the gap is about 3.8 eV.", "The easiest direction comes out as [1 −0.55 0.77]. Spins along [0.35 1 0.74] cost 0.066 meV per magnetic atom more, and along [1 0.64 −0.20], the hardest, 0.111. The barrier between the first two is K = 0.059 MJ/m³. In our tests on insulators semilocal functionals have missed by as much as this K, so which direction is easiest is in some doubt.", "In meV per magnetic atom, the energy along [0.35 1 0.74] less that along [1 −0.55 0.77] is made of +0.084 from spin–orbit coupling in second variation and −0.018 from the dipolar fields between the atoms (without a sample's shape). Half the change in each element's spin–orbit energy is Rb +0.000, Mn +0.057, O −0.004, H +0.000, Cl +0.032. That splits what two elements cause together equally between them, and would add up to the first part if second order were exact.", "Orbital moments are means over a site's atoms, projected on orthogonalised (Löwdin) atomic orbitals, in second variation, and positive where parallel to the atom's spin.", "The dipolar part is summed over the spin density of the run without spin–orbit coupling. It leaves out each atom's field on itself, taking an atom to be all the points that lie nearest to it. With touching spheres as the atoms, it would be −0.031 meV per magnetic atom, in place of −0.018.", "In its projected form, r²SCAN sees the spin density only along the direction that is being tested, so a tilt of the spins away from that direction has no exchange field.", "The finest k-mesh has 144 points, with a smearing of 0.05 eV. The directions are compared by their free energies at that smearing. The PAW data and the cutoff, of 594 eV, are the defaults of the DFT code."]}, "run_times": {"this_property": ["r²SCAN single point (44 atoms, 18 k-points, spin-polarised): 39 s on 8 vCPUs (Intel Xeon).", "NumPy and SciPy, dipolar sum over the spin density: 38 s on 8 vCPUs (Intel Xeon).", "r²SCAN single point with force-theorem magnetic anisotropy, continued from the converged state, 2 runs (44 atoms, 18 k-points, spin-polarised): 2.5 min and 8.1 min (144-point k-mesh for the non-self-consistent bands) on 8 vCPUs (Intel Xeon).", "Together these used 95 vCPU-minutes."]}}